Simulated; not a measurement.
{"material": "CaIn", "space_group": "Pm-3m (221)", "method": "Plane-wave PAW DFT in our DFT code, on a perfect, fully ordered crystal, which may really be disordered, or stable only at another pressure or temperature. The main method, r²SCAN, relaxed it at 0 K within its space group, and searched its primitive cell for a lower electronic or magnetic state. Its Fermi surface is in r²SCAN, PBEsol, LAK (the meta-GGA of Lebeda, Aschebrock and Kümmel), HSE06 and r²SCAN with spin–orbit coupling, all from that structure and any moments, with no further search. Spin–orbit coupling is left out unless it's named. The interpolated bands were cut into sheets at a row of energies, for a thermal mean at 295 K, and Chambers's formula was summed over the electrons' semiclassical orbits on them, without magnetic breakdown. Except in any section on phonons, the scattering isn't calculated. Every state is assumed to have either the same mean free path λ or the same relaxation time, whose size then cancels from the weak-field Hall coefficient.", "definitions": "The Hall tensor R is that of E = (R B) × J, and is negative for electrons. Its mean is a third of its trace. The Hall density is 1/|eR|, from that mean, and counts the carriers only for a single round pocket. ρλ is the resistivity times an equal path, and its mean is that of the mean conductivity. The Hall mobility is the size of the mean R over the mean resistivity, so in an anisotropic metal it mixes directions. It's left out where the anisotropy is extreme, or puts it above the mobility for every choice of axes. The ballistic conductance is per area of the named plane. x lies along a, y in the plane of a and b, and z at right angles to both.", "tests": "Our tests, as shares of a Hall tensor's largest component (or of 0.5e-10 m³/C, if that is more), for assumed scattering: in the main method, finer meshes and sheets moved about 4,000 metals' tensors at 0 K by a median 0.3%, about one in 100 by over 10%, and the worst by 56%. Our own sum over the triangles stands in for the orbits where the usual sheets failed, where ρλ differs over tenfold between directions, or where the tensors at 0 and 295 K lie very far apart. In PBEsol, VASP with BoltzTraP2 repeated 131 cells of up to 8 atoms within a median 2.5% for equal paths and 5% for equal times, though a tenth were over about 20% off, and the worst 73%. The finer settings moved the mean transverse magnetoresistance at 100 T nm by a median 0.3% of itself and up to 20%, where it's over 0.001%. HSE06's k-mesh is twice as coarse as the others', and neither it nor the phonons' meshes were tested.", "lab_check": "Our Hall coefficients missed their lab check, which was fixed beforehand for equal paths. In 15 nonmagnetic compounds at room temperature, two of them silicides and none an aluminide, the main method's differed from the measured ones by a median 59%, with one sign wrong, and 5 of 14 elements' signs were wrong too. For equal times the compounds' differed by 57%, with no sign wrong. With the phonons' own scattering they differed by 39%, with no sign wrong, in the 14 that gave a value. Most of the measurements are of films or were read off figures, and three doubtful ones were left out. Other studies of three of our worst misses, which we looked for only afterwards, differ from those used by up to tenfold and lie nearer to ours, so these figures may overstate our errors up to twofold.", "series": ["The Ca–In system: Hall coefficients", "Crystals in Pm-3m with 1 In and 1 X in the primitive cell: Hall coefficients", "Crystals in Pm-3m with 1 Ca and 1 X in the primitive cell: Hall coefficients"], "doubts": ["Some of these results are doubtful; see the notes after them."], "with_the_phonons'_scattering": {"method": "The linearised Boltzmann equation was solved at 295 K, at each functional's own 0 K lattice and without spin–orbit coupling, with harmonic phonons and their couplings from density-functional perturbation theory. It leaves out thermal expansion, anharmonicity, defects and all other scattering. The mean free path is ρλ over the resistivity, averaged over three axes.", "doubts": ["Some of these results are doubtful; see the notes after them."], "by_method": {"PBEsol": {"Hall_coefficient_1e-10_m3_C": -1.89, "resistivity_uohm_cm": 20.0, "mean_free_path_nm": 6.03, "Hall_mobility_cm2_V_s": 9.5, "cell_lengths_A": [3.795, 3.795, 3.795]}, "RPBE": {"Hall_coefficient_1e-10_m3_C": -0.586, "resistivity_uohm_cm": 15.9, "mean_free_path_nm": 7.85, "Hall_mobility_cm2_V_s": 3.7, "cell_lengths_A": [3.928, 3.928, 3.928]}}, "no_result": {"r²SCAN": "Its harmonic phonons have imaginary modes, of up to 1.7i meV, beside which the scattering has no converged value."}, "the_resistivity's_lab_check": "This method missed its lab check. At room temperature the main method differed from the measured phonon-limited resistivities of 10 compounds by a factor of 1.6 on average (7 too low). Studies of one compound can differ by 70%. It differed from 16 less certain values, most of which include defects' resistance, by a factor of 1.9 on average (15 too low).", "notes_on_the_results": {"doubts": ["In PBEsol the program warned that its phonons hadn't converged with their meshes."]}}, "Hall_coefficient_at_295_K_for_assumed_scattering_1e-10_m3_C": {"r²SCAN": {"equal_mean_free_paths": 0.798, "equal_relaxation_times": -0.304}, "PBEsol": {"equal_mean_free_paths": 0.755, "equal_relaxation_times": -0.025}, "LAK": {"equal_mean_free_paths": 0.882, "equal_relaxation_times": -0.215}, "HSE06": {"equal_mean_free_paths": 0.812, "equal_relaxation_times": -0.189}, "r²SCAN with spin–orbit coupling": {"equal_mean_free_paths": 0.738, "equal_relaxation_times": -0.173}}, "its_mean_for_equal_paths": {"sign": "All 5 methods with a value have it positive, though they share that assumption.", "range_across_methods_1e-10_m3_C": 0.144, "as_percent_of_their_mean_size": 18.0, "equal_times_give_the_opposite_sign_in": ["r²SCAN", "LAK", "HSE06", "r²SCAN with spin–orbit coupling"]}, "by_band_in_r²SCAN_for_equal_paths": {"about": "The bands near the Fermi level, upwards in energy, but for those with next to no part. Two that a screw axis sticks together on a face of the zone count as one.", "bands": [{"percent_of_the_conductivity": 20.7, "part_of_the_mean_Hall_coefficient_1e-10_m3_C": 1.0}, {"percent_of_the_conductivity": 71.8, "part_of_the_mean_Hall_coefficient_1e-10_m3_C": 0.325}, {"percent_of_the_conductivity": 7.5, "part_of_the_mean_Hall_coefficient_1e-10_m3_C": -0.53}]}, "magnetoresistance": {"about": "The rise of the resistivity in a field, in % and to no finer than 0.001, for equal paths. It depends only on the field times the path. A mean is over fields and currents along x, y and z. These values have no lab check.", "transverse_mean": {"r²SCAN": {"100 T nm": 1.3, "1000 T nm": 26.0}, "PBEsol": {"100 T nm": 1.5, "1000 T nm": 27.0}, "LAK": {"100 T nm": 1.2, "1000 T nm": 26.0}, "HSE06": {"100 T nm": 1.3, "1000 T nm": 27.0}, "r²SCAN with spin–orbit coupling": {"100 T nm": 1.1, "1000 T nm": 26.0}}, "longitudinal_mean": {"r²SCAN": {"100 T nm": 0.11, "1000 T nm": 1.8}, "PBEsol": {"100 T nm": 0.19, "1000 T nm": 2.6}, "LAK": {"100 T nm": 0.096, "1000 T nm": 1.5}, "HSE06": {"100 T nm": 0.11, "1000 T nm": 1.9}, "r²SCAN with spin–orbit coupling": {"100 T nm": 0.05, "1000 T nm": 1.4}}}, "Fermi_surface": {"r²SCAN": {"rho_lambda_1e-16_ohm_m2": 12.4, "mean_speed_1e5_m_s": 10.4, "ballistic_conductance_1e15_S_m2": {"(001)": 0.499, "(110)": 0.61, "(111)": 0.671}}, "PBEsol": {"rho_lambda_1e-16_ohm_m2": 12.2, "mean_speed_1e5_m_s": 9.56, "ballistic_conductance_1e15_S_m2": {"(001)": 0.514, "(110)": 0.625, "(111)": 0.684}}, "LAK": {"rho_lambda_1e-16_ohm_m2": 12.7, "mean_speed_1e5_m_s": 10.5, "ballistic_conductance_1e15_S_m2": {"(001)": 0.49, "(110)": 0.599, "(111)": 0.658}}, "HSE06": {"rho_lambda_1e-16_ohm_m2": 12.4, "mean_speed_1e5_m_s": 11.6, "ballistic_conductance_1e15_S_m2": {"(001)": 0.504, "(110)": 0.615, "(111)": 0.676}}, "r²SCAN with spin–orbit coupling": {"rho_lambda_1e-16_ohm_m2": 12.7, "mean_speed_1e5_m_s": 10.2, "ballistic_conductance_1e15_S_m2": {"(001)": 0.488, "(110)": 0.598, "(111)": 0.658}}}, "at_0_K": {"Hall_coefficient_1e-10_m3_C": {"r²SCAN": {"equal_mean_free_paths": 0.798, "equal_relaxation_times": -0.304}}, "largest_change_of_a_component_with_finer_meshes_and_sheets_in_r²SCAN": {"equal_mean_free_paths": {"1e-10_m3_C": 0.001, "percent_of_the_largest_component": 0.1}, "equal_relaxation_times": {"1e-10_m3_C": 0.002, "percent_of_the_largest_component": 0.6}}}, "copper_calculated_likewise": {"Hall_coefficient_at_295_K_1e-10_m3_C": {"with_the_phonons'_scattering": {"r²SCAN": -0.399, "PBEsol": -0.389, "RPBE": -0.477}, "equal_mean_free_paths": {"r²SCAN": -0.357, "PBEsol": -0.358, "LAK": -0.35, "HSE06": -0.375}, "equal_relaxation_times": {"r²SCAN": -0.452, "PBEsol": -0.453, "LAK": -0.444, "HSE06": -0.472}}, "transverse_magnetoresistance_at_100_T_nm_percent": {"r²SCAN": 0.027, "PBEsol": 0.027, "LAK": 0.027, "HSE06": 0.028}}, "structure_in_r²SCAN": {"conventional_cell": {"lengths_A": [3.8395, 3.8395, 3.8395], "angles_deg": [90.0, 90.0, 90.0]}, "primitive_vectors_A": [[3.8395, 0.0, 0.0], [0.0, 3.8395, 0.0], [0.0, 0.0, 3.8395]], "fractional_sites": [["Ca", 0.0, 0.0, 0.0], ["In", 0.5, 0.5, 0.5]]}, "notes_on_the_results": {"doubts": ["Its lattice has imaginary harmonic phonons at 295 K in r²SCAN, of up to 1.7i meV. Whether the real crystal keeps this structure wasn't calculated.", "The mean Hall coefficient's sign depends on the scattering: r²SCAN's for equal paths is the opposite of that for equal times and the phonons' own scattering in PBEsol and RPBE, and so may be wrong."]}, "run_times": ["r²SCAN relaxation of the crystal, with a search for lower electronic states, in our DFT code (2 atoms): 23 s on 32 vCPUs (AMD EPYC 9755).", "r²SCAN Fermi sheets at 295 K, with their orbits in a magnetic field, in our DFT code (2 atoms): 91 s on 16 vCPUs (Intel Xeon).", "r²SCAN Fermi sheets at 0 K, with their orbits in a magnetic field, in our DFT code, 2 runs (2 atoms): 22 to 43 s each on 16 vCPUs (AMD EPYC 9755, Intel Xeon).", "PBEsol Fermi sheets at 295 K, with their orbits in a magnetic field, in our DFT code (2 atoms): 118 s on 16 vCPUs (Intel Xeon).", "LAK Fermi sheets at 295 K, with their orbits in a magnetic field, in our DFT code (2 atoms): 95 s on 16 vCPUs (Intel Xeon).", "HSE06 Fermi sheets at 295 K, with their orbits in a magnetic field, in our DFT code (2 atoms): 145 s on 16 vCPUs (AMD EPYC 9755).", "r²SCAN with spin–orbit coupling Fermi sheets at 295 K, with their orbits in a magnetic field, in our DFT code (2 atoms): 107 s on 16 vCPUs (Intel Xeon).", "r²SCAN phonons and their Hall coefficient, in our DFT code (2 atoms): 231 s on 32 vCPUs (AMD EPYC 9755).", "PBEsol relaxation of the crystal, with a search for lower electronic states, in our DFT code (2 atoms): 11 s on 32 vCPUs (AMD EPYC).", "PBEsol phonons and their Hall coefficient, in our DFT code (2 atoms): 300 s on 32 vCPUs (AMD EPYC 9755).", "RPBE relaxation of the crystal, with a search for lower electronic states, in our DFT code (2 atoms): 17 s on 32 vCPUs (AMD EPYC 9755).", "RPBE phonons and their Hall coefficient, in our DFT code (2 atoms): 561 s on 32 vCPUs (Intel Xeon)."]}